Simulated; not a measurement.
{"formula": "Tl3Ba2PaS6", "space_group": "C2/m", "property": "refractive index and optical absorption", "method": {"name": "r²SCAN+rVV10 by independent particles, moved to HSE06's gap, without excitons, local fields, phonons or spin–orbit coupling", "program": "dft", "known_error": "In our tests on 54 crystals with direct gaps over 1.2 eV, it missed the refractive index measured below the gap by 3% on average, while Abbe numbers were about a quarter too high, and absorption near the edge was often only half the measured."}, "notes": ["If p, d or f levels of Tl and Pa form a band edge, spin–orbit coupling mixes them, which can brighten a weak or forbidden transition, though not one that parity forbids, and can shrink the spread between polarisations. r²SCAN+rVV10 misplaces the f levels of Pa, so the transitions from or to them are unreliable.", "The onsets share the error of HSE06's gap. In our three tests on gaps that end in an empty f level, HSE06 without spin–orbit coupling lay 0 to 1.1 eV above the measured optical gap.", "Coordinates of k are in the reciprocal axes of the conventional cell.", "The remaining notes are on the crystal's structure and ground state.", "Few compounds of Pa have been made, so a missing competing phase is likelier than usual.", "The gap in r²SCAN+rVV10 is typically 20 to 30% too narrow, by our tests.", "With spin–orbit coupling a gap in r²SCAN+rVV10 is usually too narrow, so it needn't be nearer the real one than the gap without."], "caution": "Some of these results are doubtful; see the notes after them.", "structure": {"cell": {"a": 7.651, "b": 13.155, "c": 7.567, "beta": 109.02}, "sites": [["Tl", "2a", 0, 0, 0], ["Tl", "4g", 0, 0.3357, 0], ["Ba", "4h", 0, 0.1664, 0.5], ["Pa", "2d", 0, 0.5, 0.5], ["S", "4i", 0.2868, 0, 0.7236], ["S", "8j", 0.2132, 0.3576, 0.7091]], "relaxed_in": "r²SCAN+rVV10", "starting_structure": "a calculated one from the Alexandria database"}, "values": {"refractive_index_at_long_wavelengths": 2.43, "electronic_permittivity": 5.92, "refractive_index_at_589_nm": 2.59, "refractive_index_at_589_nm_by_polarisation": {"at 4° from a": 2.56, "along b": 2.57, "nearly perpendicular to the ab plane": 2.65}, "birefringence_at_long_wavelengths": 0.065, "birefringence_at_589_nm": 0.092, "abbe_number": 11, "onset_of_direct_absorption_at_1_per_μm_eV": 3.18, "onset_above_band_gap_eV": 0.51, "onset_of_direct_absorption_at_10_per_μm_eV": 3.53, "direct_absorption_at_589_nm_per_μm": 0, "efficiency_of_an_ideal_solar_cell_0.5_μm_thick_by_direct_absorption_percent": 2.9}, "ground_state": {"method": "r²SCAN+rVV10", "program": "dft", "energy_above_hull_meV_per_atom": 0, "magnetic_order": "none"}, "notes_on_the_results": {"notes": ["Every transition is moved up by 0.81 eV, which makes the least direct gap 2.76 eV, as in HSE06. The band gap in HSE06 is 2.67 eV, and without phonons nothing is absorbed between the two.", "The transition across r²SCAN+rVV10's least direct gap, at the zone-boundary point k = (0.5, 0.5, 0), is forbidden or nearly so: its Kane energy 2|p|²/m is under 0.01 eV. The first transition at that point whose mean Kane energy is 1 eV or more lies 1.62 eV higher.", "Direct absorption that is under 1 per μm, but can still matter in a thick piece, begins at the least direct gap of 2.76 eV.", "Some polarisation reaches 1 per μm at 3.14 eV, and at 3.23 eV all of them do, a spread of 0.09 eV. The first polarisation lies along c and the last nearly perpendicular to the bc plane, 86° apart.", "Up to 10 eV, the mean ε₂, smoothed by 0.1 eV, has a peak of 11 at 5.2 eV.", "Sunlight (AM1.5G) offers 4.3 mA/cm² above the band gap of 2.67 eV, of which a film 500 nm thick on a mirror, with no reflection at its front, absorbs 1.4 by direct transitions. With only the radiative loss of a perfect absorber with that gap, a film's efficiency would be 2.9%.", "Spin–orbit coupling, which is left out, narrows the least direct gap by 0.10 eV, and may move the onsets by as much. The Abbe number would be lower, with the edge so near to blue light."]}, "run_times": {"this_property": ["HSE06 single point with band energies (12 atoms, 3×3×3 k-mesh, bands at 7 k-points): 81 s on 16 vCPUs (AMD EPYC).", "r²SCAN+rVV10 single point with independent-particle optics (12 atoms, 60 k-points, 140 bands, k·p interpolation between the k-points): 2.1 min on 4 vCPUs (Intel Xeon).", "r²SCAN+rVV10 single point with independent-particle optics (12 atoms, 60 k-points, 1 k-point for the optics, 45 empty bands): 60 s on 4 vCPUs (Intel Xeon).", "Together these used 34 vCPU-minutes."]}}